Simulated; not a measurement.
{"formula": "CsMgCl3", "space_group": "P6_3/mmc", "property": "lattice thermal conductivity", "of": {"temperature_K": 600}, "method": {"name": "the phonons' Boltzmann equation with three-phonon, four-phonon and isotope scattering, and wave-like tunnelling between branches, on forces from r²SCAN+rVV10", "program": "The DFT code, phono3py 4.13 and FourPhonon 1.3, with our own scripts for the force constants", "known_error": "In our tests near 300 K, some in PBEsol, crystals that were too anharmonic for this method or had imaginary modes came out at 0.3 to 4 times the measured value."}, "notes": ["The crystal is taken as perfectly ordered, and any mixing of its elements on one kind of site, as in a solid solution, would usually lower the conductivity, and greatly if their masses differ widely.", "Wavevectors q are in the reciprocal axes of the conventional cell.", "The remaining notes are on the crystal's structure and ground state.", "The gap of a halide in r²SCAN+rVV10 is typically 25 to 35% too narrow, by our tests."], "caution": "Some of these results are doubtful; see the notes after them.", "structure": {"cell": {"a": 7.188, "c": 6.124}, "sites": [["Cs", "2c", "1/3", "2/3", 0.25], ["Mg", "2a", 0, 0, 0], ["Cl", "6h", 0.842, 0.684, 0.25]], "relaxed_in": "r²SCAN+rVV10", "starting_structure": "a calculated one from the Materials Project"}, "values": {"conductivity_W_per_m_K": null}, "ground_state": {"method": "r²SCAN+rVV10", "program": "dft", "energy_above_hull_meV_per_atom": 0, "magnetic_order": "none"}, "notes_on_the_results": {"notes": ["The conductivity isn't settled, since in displacements as large as thermal motion's at 600 K the cubic forces are 31.6% of the harmonic ones, and we trust force constants of the lattice at rest only up to 30%. The fitted force constants give no imaginary phonon.", "Its phonons' widths are on average 11.1% of their frequencies, where we trust this perturbation theory only up to 8%. Without four-phonon scattering, whose calculated rates are unsure once they are so high, the mean width would be 6.6%. The solution itself came to 0.86 W/(m K), as a mean over directions. That and the figures below may be far off, and count as no values. In our tests, crystals that were too anharmonic mostly came out at 0.4 to 0.9 times their measured conductivities, but CuI at 4 times. The force constants were fitted to the forces in 68 randomly displaced supercells, with Born charges found by perturbation theory with r²SCAN.", "By direction, the solution came to 0.37 W/(m K) in the plane of a and b, and 1.84 along c.", "The heat capacity is 1.49 MJ/(m³ K). In displacements as large as classical thermal motion's, the cubic forces are 32% of the harmonic ones. The strongest bonds set that figure, which says little of a loosely held atom. Over all the modes, most of which carry little heat, the phonons' widths are on average 11.1% of their frequencies, and would be 6.6% without four-phonon scattering. Four-phonon collisions make 33% of the scattering of those that carry the heat.", "Half of the heat is carried by phonons below 106 cm⁻¹, and nine tenths below 260, in a spectrum that reaches 389. Half is carried by free paths of over 2.6 nm, in modes that hold 4.4% of the heat capacity. Half is carried by phonons that are faster than 2.4 km/s, and half by those that live longer than 0.80 ps. These medians follow whichever modes still carry the heat, so more scattering can raise them. Those figures are of the mean over directions. In the worst one, half of the heat is carried by modes that hold 0.36% of the heat capacity, and the carriers' velocities have a median component that way of 1.5 km/s, and their lifetimes a median of 2.9 ps. In the best, those are 3.9%, 2.6 km/s and 0.69 ps.", "By frequency, in steps of 50 cm⁻¹ from zero, the shares of the heat are 30, 19, 22, 16, 2 and 8%, with 4% above 300. By branch, counted from the lowest at each wavevector, the first 6 carry 7, 11, 9, 3, 2 and 4%, and the other 24 together 64%.", "These are the 8 modes with the largest shares of the heat on this mesh of 891 wavevectors, each with its number of equivalent wavevectors, its frequency, speed and lifetime, and their joint share: branch 3 at q = (1/9, 0, 0), ×6, 20 cm⁻¹, 3.3 km/s, 9.9 ps, 3.0%; branch 2 at q = (1/9, 0, 1/11), ×12, 19 cm⁻¹, 2.2 km/s, 10 ps, 2.2%; branch 2 at q = (1/9, 0, 0), ×6, 11 cm⁻¹, 1.9 km/s, 18 ps, 1.7%; branch 6 at q = (1/3, 2/9, 2/11), ×24, 65 cm⁻¹, 4.9 km/s, 0.96 ps, 1.5%; branch 2 at q = (1/9, 1/9, 1/11), ×12, 23 cm⁻¹, 2.5 km/s, 5.8 ps, 1.4%; branch 13 at q = (2/9, 1/9, 4/11), ×24, 115 cm⁻¹, 4.5 km/s, 1.00 ps, 1.4%; branch 3 at q = (1/9, 0, 1/11), ×12, 24 cm⁻¹, 3.0 km/s, 3.2 ps, 1.3%; branch 9 at q = (1/3, 2/9, 3/11), ×24, 90 cm⁻¹, 4.9 km/s, 0.71 ps, 1.2%. The modes nearest Γ also stand for the longer waves that the mesh misses, so their shares, and those of the lowest frequencies, depend on the mesh. The four-phonon rates are sampled at random, so the lifetime and share of a mode that is scattered mostly that way can be far off.", "It would be 53% higher without four-phonon scattering, 1% higher with one isotope of each element, and 1% lower by relaxation times, which treat every collision as resisting the flow. Tunnelling between modes gives 19% of it, or 0.16 W/(m K), which is left out of the shares of the heat above. Our own correction for the longest sound waves, which phono3py's mesh samples poorly, gives 4% of the conductivity. In grains of 100 nm, whose walls scatter every phonon, it is 0.83 W/(m K), or 97% as much. Of the heat in those grains, tunnelling aside, half is carried below 113 cm⁻¹ and nine tenths below 262, and the lowest three branches carry 25%. With the bulk crystal's tunnelling, the conductivity within such a grain is 0.34 W/(m K) along a, 0.34 along b and 1.79 along c. Tunnelling isn't calculated again for the mean values without four-phonon scattering, with one isotope of each element and in grains, but is held at 0.16 W/(m K).", "By the fitted force constants, the lowest optical mode at Γ is 40 cm⁻¹, moving the atoms mostly along c, with 100% of its kinetic energy on Cs; and the lowest mode of the waves that double the cell, at M, is 27 cm⁻¹, moving the atoms mostly along c, with 64% of its kinetic energy on Cl, 22% on Cs and 15% on Mg. Under 40 cm⁻¹ the fit can be off by tens of cm⁻¹, and can hide a weak instability.", "At 600 K its phonons are strongly damped. Heat then also shifts their frequencies, which is left out, and can change the value by a third or more.", "A separate calculation of its harmonic spectrum, by frozen waves, found no imaginary mode at its own wavevectors."]}, "run_times": {"this_property": ["Drawing of randomly displaced supercells: 1 s on 4 vCPUs (AMD EPYC).", "r²SCAN+rVV10 single point, 32 runs: from 9 s (30 atoms, 2 k-points) to 21 s (50 atoms, 2 k-points) on 4 vCPUs (AMD EPYC), summing to 7.9 min.", "r²SCAN+rVV10 single point, 40 runs: from 6 s (40 atoms, 4 k-points) to 23 s (50 atoms, 2×2×2 k-mesh) on 16 vCPUs, summing to 6.5 min.", "r²SCAN DFPT permittivity and Born charges with their ground state (10 atoms, 4×4×4 k-mesh, further k-points of its own for the field's response): 11 s on 16 vCPUs (AMD EPYC).", "phono3py and FourPhonon, phonon Boltzmann transport with three-phonon scattering and randomly sampled four-phonon processes, after a fit of force constants to given forces (10 atoms, 891 three-phonon q-points): 2.1 min on 16 vCPUs (Intel Xeon).", "Together these used 2.9 vCPU-hours."]}}